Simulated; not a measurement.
{"formula": "HfZnPN", "space_group": "R-3m", "property": "relaxed structure and formation energy", "method": {"name": "r²SCAN", "program": "dft", "known_error": "On compounds other than oxides and halides in our tests, it missed measured formation enthalpies by 0.06 eV per atom and volumes by 1.6% on average. Its competing phases and elements may have used any of our builds. Put on one zero, their energies agreed within 0.13 meV per atom in nine of ten, but about one magnetic run in fifty ended in another state."}, "notes": ["A learned potential took the relaxation's first steps, and DFT finished it. No distortion of lower symmetry was looked for, except any that an order of spins or orbitals brings, so the crystal may be unstable against one.", "The values with spin–orbit coupling rest on a further run, with no atom moved. All the others leave it out.", "The hull is built from a list of measured and predicted phases of these elements, in the same method. Most of those were relaxed by a learned potential and then loosely by DFT, which in a few left the potential's cell as it was.", "In our tests the cohesive energies of 22 transition metals missed by 0.4 eV per atom on average, and a compound carries its elements' errors in proportion.", "The formation energy is relative to hcp Hf, hcp Zn, black P (measured enthalpies usually start from red P or else from white P, which lies higher) and N₂ molecules.", "Our list of phases has no other structure of this formula, so none was compared."], "caution": "Some of these results are doubtful; see the notes after them.", "values": {"formation_energy_eV_per_atom": -1.082, "energy_above_hull_meV_per_atom": 40, "cohesive_energy_eV_per_atom": 5.08, "band_gap_eV": 0.4, "gap_is_direct": false, "least_direct_gap_eV": 1.37, "density_g_per_cm3": 8.07, "volume_Å3_per_atom": 14.86, "magnetic_order": "none", "formation_energy_with_spin_orbit_eV_per_atom": -1.078, "band_gap_with_spin_orbit_eV": 0.35, "least_direct_gap_with_spin_orbit_eV": 1.32, "dimensions_of_bonding": 3, "is_polar": false, "nearest_neighbours_Å": {"Hf–N": 2.11, "Zn–P": 2.32}, "neighbours": {"Hf": "4 N (1 at 2.11 and 3 at 2.18 Å), 3 P at 2.92 Å, 9 Hf (3 at 3.31 and 6 at 3.72 Å) and 3 Zn at 3.57 Å", "Zn": "4 P (3 at 2.32 and 1 at 2.57 Å) and 3 Zn at 2.74 Å [ZnP₄ tetrahedron, uneven bonds]", "P": "4 Zn (3 at 2.32 and 1 at 2.57 Å) and 3 Hf at 2.92 Å", "N": "4 Hf (1 at 2.11 and 3 at 2.18 Å)"}, "lowest_mixture_of_other_formulas": [{"formula": "Hf3N4", "space_group": "Pnma", "share_of_atoms": 0.438, "formation_energy_eV_per_atom": -1.873, "structure_is_from": "the Materials Project"}, {"formula": "Zn3P2", "space_group": "P4_2/nmc", "share_of_atoms": 0.391, "formation_energy_eV_per_atom": -0.277, "structure_is_from": "the Materials Project"}, {"formula": "HfP", "space_group": "P6_3/mmc", "share_of_atoms": 0.125, "formation_energy_eV_per_atom": -1.437, "structure_is_from": "the Materials Project"}, {"formula": "ZnP2", "space_group": "P4_32_12", "share_of_atoms": 0.047, "formation_energy_eV_per_atom": -0.331, "structure_is_from": "the Materials Project"}], "energy_above_that_mixture_meV_per_atom": 40}, "structure": {"cell": {"a": 3.719, "c": 29.768}, "sites": [["Hf", "6c", 0, 0, 0.1245], ["Zn", "6c", 0, 0, 0.3048], ["P", "6c", 0, 0, 0.3911], ["N", "6c", 0, 0, 0.1953]], "relaxed_in": "r²SCAN", "before_relaxation": {"source": "a calculated one from the Alexandria database", "space_group": "R-3m", "cell": {"a": 3.736, "c": 29.912}, "sites": [["Hf", "6c", 0, 0, 0.1247], ["Zn", "6c", 0, 0, 0.3048], ["P", "6c", 0, 0, 0.392], ["N", "6c", 0, 0, 0.1954]]}}, "notes_on_the_results": {"notes": ["With a gap as narrow as this crystal's, r²SCAN can put the wrong valley lowest, as it does in Ge.", "Through its 3 P and 4 N, Hf shares edges with 9 Hf and 3 Zn, and corners with 6 Zn. Through its 4 P, Zn shares edges with 3 Hf and 3 Zn, and corners with 6 Hf and 6 Zn (Zn–P–Zn 107°).", "No moments survive from a start with parallel spins.", "The band gap is indirect, from the zone-boundary point k = (0, 0, 1.5) to a point near k = (0.31, 0.31, 0). The least direct gap lies at Γ. Here k is in the reciprocal axes of the conventional cell.", "In r²SCAN, a gap as narrow as this crystal's is often half the real one, or less."]}, "run_times": {"relaxation_and_ground_state": ["The learned potential PET-MAD, first guess at the structure, which DFT may not use (8 atoms): 13 s on 4 vCPUs (AMD EPYC).", "r²SCAN single point, 4 runs (8 atoms): from 6 s (98 k-points) to 10 s (392 k-points) on 4 vCPUs (AMD EPYC), summing to 31 s.", "r²SCAN relaxation (8 atoms, 169 k-points, 5 steps): 13 s on 4 vCPUs (AMD EPYC).", "r²SCAN single point with band energies, 2 runs (8 atoms, 242 k-points): 9 s (bands at 14 k-points) and 15 s (bands at 113 k-points) on 4 vCPUs (AMD EPYC).", "r²SCAN+SOC single point with band energies (8 atoms, 98 k-points, bands at 11 k-points): 13 s on 4 vCPUs (AMD EPYC).", "Together these used 6.3 vCPU-minutes."]}}